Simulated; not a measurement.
{"formula": "KNaCuSi4O10", "space_group": "P-1", "property": "magnetic ordering temperature, exchange couplings and magnons", "method": {"name": "r²SCAN+U (U = 3 eV on Cu) fit to collinear orders' energies, with a classical Monte Carlo", "program": "The DFT code and UppASD 6.0.2", "known_error": "Our tests had too few crystals with such spins to give its error."}, "notes": ["These values belong to the calculated collinear order, which may well not be the real one, and another order would have others.", "The couplings are from the energies of collinear orders, with the relaxed crystal held. 17 runs were made, in cells of up to 68 atoms. The k-meshes have 12 to 24 points.", "Without a U, this fit gave KCuF₃ five times its measured temperature, so with spins on Cu its temperatures may be far too high.", "The model leaves out anisotropy, which can hold a collinear order against a small gain.", "The Curie–Weiss temperature is much rougher than an ordering temperature, and can have the wrong sign where couplings compete.", "A coupling's neighbours are the number of such pairs that an atom of its first site has, on average.", "With the same couplings, quantum spins S would have mean-field and Curie–Weiss temperatures (S + 1)/S times as large as these classical ones.", "With a U the couplings and magnons may still be too strong. Classical spins order too low, which can hide that in the temperature.", "The remaining notes are on the crystal's structure and ground state.", "In our tests on ten oxides and oxychlorides of divalent Cu, the gap in r²SCAN with a U missed measured ones by 0.4 eV on average, and was from 1.0 too narrow to 0.4 too wide.", "r²SCAN+U can choose the wrong magnetic order, or give one to a crystal that really has none."], "caution": "Some of these results are doubtful; see the notes after them.", "structure": {"cell": {"a": 6.98, "b": 7.96, "c": 9.772, "alpha": 105.39, "beta": 99.19, "gamma": 114.21}, "sites": [["K", "2i", 0.1761, 0.2946, 0.4974], ["Na", "2i", 0.1629, 0.6251, 0.908], ["Cu", "2i", 0.3353, 0.3743, 0.0869], ["Si", "2i", 0.0623, 0.8542, 0.2229], ["Si", "2i", 0.3072, 0.6748, 0.3592], ["Si", "2i", 0.3483, 0.1153, 0.778], ["Si", "2i", 0.4615, 0.7843, 0.7121], ["O", "2i", 0.0546, 0.3039, 0.942], ["O", "2i", 0.0947, 0.0658, 0.7066], ["O", "2i", 0.1285, 0.7569, 0.339], ["O", "2i", 0.2116, 0.4559, 0.2447], ["O", "2i", 0.2804, 0.0551, 0.2441], ["O", "2i", 0.3323, 0.9036, 0.7777], ["O", "2i", 0.3579, 0.6835, 0.5303], ["O", "2i", 0.4199, 0.6072, 0.7691], ["O", "2i", 0.4621, 0.1649, 0.6501], ["O", "2i", 0.4699, 0.292, 0.9348]], "relaxed_in": "r²SCAN+U (U = 3 eV on Cu)", "starting_structure": "a measured one from the Crystallography Open Database"}, "values": {"curie_temperature_K": null, "mean_field_temperature_K": null, "curie_weiss_temperature_K": -0.72, "model_keeps_the_order": false, "magnon_bandwidth_meV": null, "mean_spins_with_what_they_induce_μB": {"Cu": 1.0}, "chief_couplings": [{"pair": "Cu–Cu", "distance_Å": 3.38, "neighbours": 1, "J_meV": -0.03}, {"pair": "Cu–Cu", "distance_Å": 5.98, "neighbours": 1, "J_meV": 0.01}, {"pair": "Cu–Cu", "distance_Å": 6.98, "neighbours": 2, "J_meV": -0.06}, {"pair": "Cu–Cu", "distance_Å": 7.13, "neighbours": 1, "J_meV": -0.04}, {"pair": "Cu–Cu", "distance_Å": 7.5, "neighbours": 1, "J_meV": 0.01}]}, "ground_state": {"method": "r²SCAN+U", "program": "dft", "energy_above_hull_meV_per_atom": 0, "magnetic_order": "ferromagnetic", "kind_of_order_is_decided_in_this_method": false}, "notes_on_the_results": {"notes": ["They are fitted to E = −Σ J e·e over pairs of unit vectors, so a positive J favours parallel spins. There are 6 couplings, out to 7.5 Å, which take in those of longer bonds. Of the couplings, 1 is too small to tell from none, and taken as none. The fit misses the energies by 0.00 meV per spin, where those energies span 0.20 meV per spin. One of the orders lies 0.19 meV per spin below the calculated order.", "All of one atom's couplings add up to: Cu −0.19 meV.", "Cooled in UppASD, the model ends in another collinear order, 0.20 meV per spin below this order. In that state the Cu–Cu pairs at 6.98 Å that are parallel in this order have a mean cosine of −1.00, and the Cu–Cu pairs at 7.13 Å that are parallel in this order have a mean cosine of −1.00.", "In a classical Monte Carlo (UppASD) the cooled state orders at 0.47 K, against 0.82 K in mean field. Since that state isn't the collinear order that was calculated, neither of its temperatures is given as a value.", "The remaining notes are on the crystal's structure and ground state.", "The magnetic order is undecided, since the lowest states are too close to rank with confidence.", "The gap depends on the order: in r²SCAN+U and on the same k-points, another state, with opposed spins and no net moment, has a gap that is 0.05 eV wider."]}, "run_times": {"this_property": ["r²SCAN+U single point, 17 runs (spin-polarised): from 19 s (34 atoms, 24 k-points) to 34 s (68 atoms, 12 k-points) on 16 vCPUs (AMD EPYC), summing to 7.6 min.", "UppASD, classical Heisenberg Monte Carlo temperature scan with the model's ground state (2 spins and 6 couplings per cell, supercells of some thousands of spins): 22 s on 16 vCPUs (Intel Xeon).", "Together these used 2.1 vCPU-hours."]}}